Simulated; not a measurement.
{"formula": "SrPd4CuSn2", "space_group": "R-3m", "property": "plasma frequency and Fermi velocity", "method": {"name": "r²SCAN", "program": "The DFT code and BoltzTraP2 26.3.1", "known_error": "In our tests on 28 metals, its plasma frequencies missed the measured ones by 13% in the median and were mostly too high, most of all in the magnets Fe and FeSn, at 1.7 and 2.6 times the measured."}, "notes": ["BoltzTraP2 interpolated the bands from 1008 irreducible k-points. The sums over the Fermi surface are at 300 K, without spin–orbit coupling. The plasma frequency is Drude's, unscreened. All electrons are taken to have one mean free path λ, which isn't calculated. Correlations that make electrons heavier are left out."], "values": {"plasma_frequency_eV": 5.5, "rms_fermi_velocity_1e5_m_per_s": 7.01, "resistivity_times_mean_free_path_1e-16_ohm_m2": 12.2, "lowest_plasma_frequency_eV": 3.59, "highest_plasma_frequency_eV": 6.25, "resistivity_times_mean_free_path_along_best_axis_1e-16_ohm_m2": 9.61, "resistivity_times_mean_free_path_along_worst_axis_1e-16_ohm_m2": 26.5}, "structure": {"cell": {"a": 4.469, "c": 27.113}, "sites": [["Sr", "3a", 0, 0, 0], ["Pd", "6c", 0, 0, 0.1348], ["Pd", "6c", 0, 0, 0.4076], ["Cu", "3b", 0, 0, 0.5], ["Sn", "6c", 0, 0, 0.236]], "relaxed_in": "r²SCAN", "starting_structure": "a calculated one from the Alexandria database"}, "ground_state": {"method": "r²SCAN", "program": "dft", "energy_above_hull_meV_per_atom": 65, "magnetic_order": "none"}, "notes_on_the_results": {"notes": ["The plasma frequency is 6.25 eV in the ab plane and 3.59 along c, with a root mean square of 5.50. On their own k-mesh, these sums have 0.46 states per eV and atom at the Fermi level.", "The resistivity times λ is 9.61 × 10⁻¹⁶ Ω m² in the ab plane and 26.5 along c, with a harmonic mean of 12.2."]}, "run_times": {"this_property": ["r²SCAN single point with band energies (8 atoms, 338 k-points, bands at 60 k-points): 18 s on 4 vCPUs (AMD EPYC).", "r²SCAN single point with band energies, 6 runs (8 atoms, 338 k-points): from 9 s (bands at 144 k-points) to 23 s (bands at 1,008 k-points) on 16 vCPUs (AMD EPYC), summing to 1.7 min.", "BoltzTraP2, band interpolation and Boltzmann transport, 4 runs (8 atoms, 5 bands): from 10 s (60 irreducible k-points) to 30 s (1,008 irreducible k-points) on 4 vCPUs (AMD EPYC), summing to 76 s.", "Together these used 33 vCPU-minutes."]}}